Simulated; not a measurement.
{"formula": "BiNb3O9", "space_group": "P2_1/m", "property": "infrared spectrum", "method": {"name": "r²SCAN, from the harmonic vibrations at Γ and the Born charges", "program": "dft", "known_error": "In our tests of r²SCAN on 200 measured infrared and Raman lines of 41 crystals, half of the frequencies were within 1.6% and nine in ten within 7%, soft ones worst, but no intensity was compared with a measurement."}, "notes": ["By symmetry, the optical modes are 20Ag + 16Bg, seen in Raman spectra alone; and 18Au + 21Bu, seen in infrared spectra alone.", "Only a few kinds of bond are examined in naming a mode's motion, so it may also stretch others.", "The lines are at their harmonic, transverse frequencies, and a negative one is imaginary. Stability away from Γ wasn't calculated. Intensities are areas, averaged over directions and for a mole of the formula as it's written. A relative one has the largest as 100, and is null where symmetry forbids the line. Brackets give the direction of the field that is absorbed. Only the main shares of the kinetic energy are given.", "The values leave out spin–orbit coupling."], "caution": "Some of these results are doubtful; see the notes after them.", "structure": {"cell": {"a": 5.379, "b": 7.533, "c": 8.259, "beta": 92.17}, "sites": [["Bi", "2e", 0.0384, 0.25, 0.4396], ["Nb", "2a", 0, 0, 0], ["Nb", "4f", 0.4756, 0.0073, 0.701], ["O", "2e", 0.0887, 0.25, 0.9833], ["O", "2e", 0.3471, 0.25, 0.6593], ["O", "2e", 0.4348, 0.25, 0.3108], ["O", "4f", 0.1556, 0.5569, 0.7885], ["O", "4f", 0.2651, 0.5386, 0.4662], ["O", "4f", 0.3201, 0.552, 0.1214]], "relaxed_in": "r²SCAN", "starting_structure": "a calculated one from the Alexandria database"}, "values": {"infrared_active_lines": 39, "strongest_line_cm-1": null, "as_calculated_for_the_unstable_structure": {"strongest_line_cm-1": null, "its_intensity_km_per_mol": null, "total_intensity_km_per_mol": 31451, "highest_polar_longitudinal_frequency_cm-1": 921, "lines": [{"frequency_cm-1": -220, "symmetry": "Au (∥ b)", "relative_intensity": 100, "raman_active": false, "kinetic_energy": "Nb 57%, O 43%", "motion": "stretches Nb–O"}, {"frequency_cm-1": -46, "symmetry": "Au (∥ b)", "relative_intensity": 23, "raman_active": false, "kinetic_energy": "Bi 45%, Nb 28%, O 27%"}, {"frequency_cm-1": 25, "symmetry": "Bu (⊥ b)", "relative_intensity": 44, "raman_active": false, "kinetic_energy": "Bi 51%, O 41%"}, {"frequency_cm-1": 56, "symmetry": "Ag", "relative_intensity": null, "raman_active": true, "kinetic_energy": "Bi 96%"}, {"frequency_cm-1": 66, "symmetry": "Bg", "relative_intensity": null, "raman_active": true, "kinetic_energy": "Nb 98%"}, {"frequency_cm-1": 70, "symmetry": "Ag", "relative_intensity": null, "raman_active": true, "kinetic_energy": "Bi 98%"}, {"frequency_cm-1": 72, "symmetry": "Au (∥ b)", "relative_intensity": 5, "raman_active": false, "kinetic_energy": "Nb 87%"}, {"frequency_cm-1": 74, "symmetry": "Bu (⊥ b)", "relative_intensity": 24, "raman_active": false, "kinetic_energy": "Bi 54%, O 33%"}, {"frequency_cm-1": 82, "symmetry": "Au (∥ b)", "relative_intensity": 13, "raman_active": false, "kinetic_energy": "Nb 79%"}, {"frequency_cm-1": 96, "symmetry": "Bg", "relative_intensity": null, "raman_active": true, "kinetic_energy": "Bi 86%"}, {"frequency_cm-1": 105, "symmetry": "Au (∥ b)", "relative_intensity": 1, "raman_active": false, "kinetic_energy": "Nb 73%, O 17%"}, {"frequency_cm-1": 148, "symmetry": "Bu (⊥ b)", "relative_intensity": 25, "raman_active": false, "kinetic_energy": "Nb 48%, O 39%"}, {"frequency_cm-1": 154, "symmetry": "Bu (⊥ b)", "relative_intensity": 39, "raman_active": false, "kinetic_energy": "O 51%, Nb 46%"}, {"frequency_cm-1": 157, "symmetry": "Ag", "relative_intensity": null, "raman_active": true, "kinetic_energy": "O 57%, Nb 43%"}, {"frequency_cm-1": 171, "symmetry": "Au (∥ b)", "relative_intensity": 2, "raman_active": false, "kinetic_energy": "O 63%, Nb 36%"}, {"frequency_cm-1": 176, "symmetry": "Bu (⊥ b)", "relative_intensity": 2, "raman_active": false, "kinetic_energy": "O 55%, Nb 43%"}, {"frequency_cm-1": 177, "symmetry": "Bg", "relative_intensity": null, "raman_active": true, "kinetic_energy": "Nb 73%, O 24%"}, {"frequency_cm-1": 182, "symmetry": "Bu (⊥ b)", "relative_intensity": 21, "raman_active": false, "kinetic_energy": "O 73%, Nb 26%"}, {"frequency_cm-1": 182, "symmetry": "Ag", "relative_intensity": null, "raman_active": true, "kinetic_energy": "O 73%, Nb 26%"}, {"frequency_cm-1": 203, "symmetry": "Ag", "relative_intensity": null, "raman_active": true, "kinetic_energy": "O 83%, Nb 17%"}, {"frequency_cm-1": 209, "symmetry": "Au (∥ b)", "relative_intensity": 6, "raman_active": false, "kinetic_energy": "O 71%, Nb 29%"}, {"frequency_cm-1": 209, "symmetry": "Bg", "relative_intensity": null, "raman_active": true, "kinetic_energy": "O 66%, Nb 29%"}, {"frequency_cm-1": 218, "symmetry": "Ag", "relative_intensity": null, "raman_active": true, "kinetic_energy": "O 66%, Nb 34%"}, {"frequency_cm-1": 218, "symmetry": "Bu (⊥ b)", "relative_intensity": 8, "raman_active": false, "kinetic_energy": "O 90%"}, {"frequency_cm-1": 219, "symmetry": "Au (∥ b)", "relative_intensity": 4, "raman_active": false, "kinetic_energy": "O 61%, Nb 39%"}, {"frequency_cm-1": 234, "symmetry": "Bu (⊥ b)", "relative_intensity": 9, "raman_active": false, "kinetic_energy": "O 93%"}, {"frequency_cm-1": 259, "symmetry": "Bu (⊥ b)", "relative_intensity": 2, "raman_active": false, "kinetic_energy": "Nb 55%, O 45%"}, {"frequency_cm-1": 260, "symmetry": "Ag", "relative_intensity": null, "raman_active": true, "kinetic_energy": "O 72%, Nb 28%"}, {"frequency_cm-1": 260, "symmetry": "Bg", "relative_intensity": null, "raman_active": true, "kinetic_energy": "O 75%, Nb 23%"}, {"frequency_cm-1": 261, "symmetry": "Au (∥ b)", "relative_intensity": 3, "raman_active": false, "kinetic_energy": "O 95%"}, {"frequency_cm-1": 271, "symmetry": "Ag", "relative_intensity": null, "raman_active": true, "kinetic_energy": "O 88%"}, {"frequency_cm-1": 271, "symmetry": "Bg", "relative_intensity": null, "raman_active": true, "kinetic_energy": "O 79%, Nb 20%"}, {"frequency_cm-1": 295, "symmetry": "Bu (⊥ b)", "relative_intensity": 14, "raman_active": false, "kinetic_energy": "O 86%"}, {"frequency_cm-1": 298, "symmetry": "Ag", "relative_intensity": null, "raman_active": true, "kinetic_energy": "O 99%"}, {"frequency_cm-1": 312, "symmetry": "Bu (⊥ b)", "relative_intensity": 0, "raman_active": false, "kinetic_energy": "O 81%, Nb 17%"}, {"frequency_cm-1": 316, "symmetry": "Bg", "relative_intensity": null, "raman_active": true, "kinetic_energy": "O 91%"}, {"frequency_cm-1": 318, "symmetry": "Au (∥ b)", "relative_intensity": 6, "raman_active": false, "kinetic_energy": "O 66%, Nb 34%"}, {"frequency_cm-1": 323, "symmetry": "Ag", "relative_intensity": null, "raman_active": true, "kinetic_energy": "O 61%, Nb 38%"}, {"frequency_cm-1": 326, "symmetry": "Bu (⊥ b)", "relative_intensity": 7, "raman_active": false, "kinetic_energy": "O 76%, Nb 23%"}, {"frequency_cm-1": 333, "symmetry": "Bu (⊥ b)", "relative_intensity": 5, "raman_active": false, "kinetic_energy": "O 94%"}, {"frequency_cm-1": 340, "symmetry": "Ag", "relative_intensity": null, "raman_active": true, "kinetic_energy": "O 89%"}, {"frequency_cm-1": 341, "symmetry": "Au (∥ b)", "relative_intensity": 0, "raman_active": false, "kinetic_energy": "O 89%", "motion": "stretches Nb–O"}, {"frequency_cm-1": 352, "symmetry": "Bg", "relative_intensity": null, "raman_active": true, "kinetic_energy": "O 83%, Nb 17%"}, {"frequency_cm-1": 358, "symmetry": "Au (∥ b)", "relative_intensity": 3, "raman_active": false, "kinetic_energy": "O 63%, Nb 37%"}, {"frequency_cm-1": 364, "symmetry": "Ag", "relative_intensity": null, "raman_active": true, "kinetic_energy": "O 89%"}, {"frequency_cm-1": 369, "symmetry": "Bu (⊥ b)", "relative_intensity": 12, "raman_active": false, "kinetic_energy": "O 60%, Nb 39%"}, {"frequency_cm-1": 379, "symmetry": "Ag", "relative_intensity": null, "raman_active": true, "kinetic_energy": "O 61%, Nb 39%"}, {"frequency_cm-1": 392, "symmetry": "Bu (⊥ b)", "relative_intensity": 6, "raman_active": false, "kinetic_energy": "O 59%, Nb 38%"}, {"frequency_cm-1": 393, "symmetry": "Au (∥ b)", "relative_intensity": 11, "raman_active": false, "kinetic_energy": "O 97%", "motion": "stretches Nb–O"}, {"frequency_cm-1": 398, "symmetry": "Bg", "relative_intensity": null, "raman_active": true, "kinetic_energy": "O 92%"}, {"frequency_cm-1": 400, "symmetry": "Ag", "relative_intensity": null, "raman_active": true, "kinetic_energy": "O 92%"}, {"frequency_cm-1": 411, "symmetry": "Bg", "relative_intensity": null, "raman_active": true, "kinetic_energy": "O 98%"}, {"frequency_cm-1": 422, "symmetry": "Ag", "relative_intensity": null, "raman_active": true, "kinetic_energy": "O 96%"}, {"frequency_cm-1": 433, "symmetry": "Ag", "relative_intensity": null, "raman_active": true, "kinetic_energy": "O 95%"}, {"frequency_cm-1": 437, "symmetry": "Bu (⊥ b)", "relative_intensity": 9, "raman_active": false, "kinetic_energy": "O 84%, Nb 16%"}, {"frequency_cm-1": 447, "symmetry": "Bu (⊥ b)", "relative_intensity": 13, "raman_active": false, "kinetic_energy": "O 79%, Nb 20%"}, {"frequency_cm-1": 449, "symmetry": "Au (∥ b)", "relative_intensity": 0, "raman_active": false, "kinetic_energy": "O 80%, Nb 19%", "motion": "stretches Nb–O"}, {"frequency_cm-1": 457, "symmetry": "Ag", "relative_intensity": null, "raman_active": true, "kinetic_energy": "O 94%"}, {"frequency_cm-1": 468, "symmetry": "Bu (⊥ b)", "relative_intensity": 4, "raman_active": false, "kinetic_energy": "O 55%, Nb 45%"}, {"frequency_cm-1": 484, "symmetry": "Bg", "relative_intensity": null, "raman_active": true, "kinetic_energy": "O 99%", "motion": "stretches Nb–O"}, {"frequency_cm-1": 522, "symmetry": "Au (∥ b)", "relative_intensity": 11, "raman_active": false, "kinetic_energy": "O 96%", "motion": "stretches Nb–O"}, {"frequency_cm-1": 533, "symmetry": "Bg", "relative_intensity": null, "raman_active": true, "kinetic_energy": "O 98%", "motion": "stretches Nb–O"}, {"frequency_cm-1": 537, "symmetry": "Au (∥ b)", "relative_intensity": 24, "raman_active": false, "kinetic_energy": "O 99%", "motion": "stretches Nb–O"}, {"frequency_cm-1": 542, "symmetry": "Bu (⊥ b)", "relative_intensity": 11, "raman_active": false, "kinetic_energy": "O 79%, Nb 21%"}, {"frequency_cm-1": 548, "symmetry": "Bg", "relative_intensity": null, "raman_active": true, "kinetic_energy": "O 98%", "motion": "stretches Nb–O"}, {"frequency_cm-1": 593, "symmetry": "Ag", "relative_intensity": null, "raman_active": true, "kinetic_energy": "O 97%", "motion": "stretches Nb–O"}, {"frequency_cm-1": 595, "symmetry": "Bu (⊥ b)", "relative_intensity": 35, "raman_active": false, "kinetic_energy": "O 83%, Nb 17%", "motion": "stretches Nb–O"}, {"frequency_cm-1": 620, "symmetry": "Ag", "relative_intensity": null, "raman_active": true, "kinetic_energy": "O 93%", "motion": "stretches Nb–O"}, {"frequency_cm-1": 633, "symmetry": "Au (∥ b)", "relative_intensity": 0, "raman_active": false, "kinetic_energy": "O 86%", "motion": "stretches Nb–O"}, {"frequency_cm-1": 637, "symmetry": "Bg", "relative_intensity": null, "raman_active": true, "kinetic_energy": "O 92%", "motion": "stretches Nb–O"}, {"frequency_cm-1": 784, "symmetry": "Bu (⊥ b)", "relative_intensity": 38, "raman_active": false, "kinetic_energy": "O 97%", "motion": "stretches Nb–O"}, {"frequency_cm-1": 822, "symmetry": "Bg", "relative_intensity": null, "raman_active": true, "kinetic_energy": "O 100%", "motion": "stretches Nb–O"}, {"frequency_cm-1": 836, "symmetry": "Au (∥ b)", "relative_intensity": 0, "raman_active": false, "kinetic_energy": "O 99%", "motion": "stretches Nb–O"}, {"frequency_cm-1": 910, "symmetry": "Ag", "relative_intensity": null, "raman_active": true, "kinetic_energy": "O 94%", "motion": "stretches Nb–O"}, {"frequency_cm-1": 925, "symmetry": "Bg", "relative_intensity": null, "raman_active": true, "kinetic_energy": "O 98%", "motion": "stretches Nb–O"}]}}, "ground_state": {"method": "r²SCAN", "program": "dft", "energy_above_hull_meV_per_atom": 13, "magnetic_order": "none"}, "notes_on_the_results": {"notes": ["The mode at 220i cm⁻¹ would give the strongest line if its frequency were real. No line or strength counts as a value, since the structure is unstable.", "The Born charges, as means over directions and each element's atoms, are 5.33 for Bi, 8.00 for Nb and −3.26 for O. A line's dipole needn't follow from the mean Born charges, since their principal values run from 3.96 to 6.50 for Bi, from 6.52 to 10.40 for Nb and from −8.04 to −1.04 for O.", "An imaginary frequency means that in r²SCAN the crystal would distort along that vibration. Moving the atoms along the vibration at 220i cm⁻¹ would lower the space group to P2_1.", "The remaining notes are on the crystal's structure and ground state.", "Without spin–orbit coupling, a wide gap in r²SCAN of an oxide of Bi is typically within about 10% of the measured edge of absorption."]}, "run_times": {"this_property": ["r²SCAN DFPT Γ-point phonons, permittivity and Born charges with their ground state (26 atoms, 48 k-points, further k-points of its own for the field's response): 95 s on 16 vCPUs (AMD EPYC)."]}}